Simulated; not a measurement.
{"material": "amorphous SiO₂/largely crystalline HfO₂ with an oxide layer of 75% In and 25% Ge", "family": "dipole layers between amorphous silica and largely crystalline hafnia", "design": {"dopant": "Ge", "codopant": "In", "share": 75}, "added_cations_1e14_per_cm2": {"Ge": 1.81, "In": 5.44}, "method": "Learned potentials made this structure. NEP89 quenched the two films, and PET-MAD relaxed them, and then, with every mass set to 25 u, melted the middle of the stack at 5000 K, held it at 3200 K for 4.5 ps, cooled it to 1400 K in 9 ps and then to 100 K, and relaxed it. r²SCAN at 500 eV (PAW, Γ point, dipole correction) then relaxed it for up to 12 steps, towards 0.12 eV/Å. Atoms tagged 0 stayed where the potentials put them, and those tagged 2 moved as one body. The undoped stacks' and crystalline oxides' values were calculated beforehand in the DFT code, with the same PAW files. A threshold shift is the vacuum step of a blank, which is the same stack with a layer of HfO₂, less this stack's.", "check_against_measurements": "This method missed its check: for six elements, differences between mean shifts were 0.32 V off, where 0.25 was allowed and predicting no change gives 0.44. That supports a large change's direction, and not its size. The other quantities are unchecked. No measured shift was compared for Ge. No measured shift was compared for In.", "limits": "There is no silicon channel, gate metal or fixed charge, and the layer was put at the interface by hand. The potentials have no explicit long-range electrostatics. PET-MAD's energies favour large dipoles more than r²SCAN's do, so it probably exaggerates differences between layers. The slab's free faces can set its gap. The melt's height is fixed by an assumed volume for each oxide, which the added thickness mostly repeats.", "note": "This is one small glass. Its step scatters from glass to glass by 0.6 to 1.2 V, depending on the layer, so only the mean of many is a prediction. A state's shares are as the DFT code divides it among the atoms, and another division would give other shares.", "zero_of_the_shifts": "The blank only adds HfO₂ to HfO₂, which should shift nothing, yet its vacuum step lies 0.26 ± 0.05 V from that of the stack with no layer, for an unknown cause. So the zero of these shifts is unsure by about that much, and those from the blank were mostly more negative than the measured ones. This layer's mean shift is negative from the blank and positive from the stack with no layer, so the calculation doesn't show which way it moves a threshold.", "threshold_shift_of_all_cells_V": {"mean": -0.143, "standard_error": 0.076, "cells": 127, "mean_from_the_stack_with_no_layer": 0.118}, "r2SCAN": {"vacuum_step_hafnia_less_silica_eV": -2.35, "slab_gap_eV": 2.292, "highest_filled_state_shares": {"O": 0.95, "Si": 0.02, "Hf": 0.0, "Ge": 0.0, "In": 0.02}, "lowest_empty_state_shares": {"O": 0.51, "Si": 0.02, "Hf": 0.06, "Ge": 0.04, "In": 0.37}, "threshold_shift_V": 0.495, "largest_force_left_eV_per_angstrom": 0.093, "dopants": {"Ge": {"effective_coordination_number": 4.29, "oxygen_bond_angstrom": 1.79, "share_of_its_oxygens_on_Si": 0.44, "share_of_its_oxygens_on_Hf": 0.56}, "In": {"effective_coordination_number": 4.82, "oxygen_bond_angstrom": 2.118, "share_of_its_oxygens_on_Si": 0.42, "share_of_its_oxygens_on_Hf": 0.58}}, "Si_O_Si_bridges": 40, "oxygens_on_one_Si": 16, "O_O_bonds": 0}, "structure_from_the_learned_potentials": {"cell_angstrom": [10.5, 10.5, 29.0], "elements": "O O O O O O O O O O Si O O Si O Si O Si Si Si O O Si O Si Si O O O O O O O O O Si Si Si Si O O O O Si Si Si Si O O O O O O Si O Si Si Si O Si Si O O O Si O O O O O O O Hf O O Hf O O O Hf Hf O Hf O Hf Hf Hf Hf O Hf O O Hf O O O Hf Hf Hf O O O O O O O O O O O O Hf Hf O Hf Hf O O O Hf O O Hf O O O O O Hf O O O O O O Hf O O Hf O O O O Hf O Ge O In O In Ge O O O O In In O O In In O O O O", "tags": "000000101001100110010111001110000001011111110011010100101011101010111111111211222211112211212122112222211112221211221211111121212122122122112222111111111111111111111", "positions_angstrom": [[5.554, 1.892, 6.212], [6.562, 4.452, 5.703], [10.26, 9.547, 7.649], [0.335, 1.472, 8.768], [4.855, 10.169, 7.576], [3.696, 0.195, 5.235], [8.291, 6.365, 12.206], [0.95, 10.071, 5.322], [5.588, 4.14, 14.082], [6.982, 8.707, 7.677], [5.445, 3.518, 6.506], [10.416, 7.407, 12.63], [4.948, 6.845, 12.951], [2.313, 3.588, 6.139], [0.058, 5.784, 7.914], [3.487, 7.145, 9.54], [6.593, 1.541, 13.858], [0.138, 5.9, 6.3], [1.889, 1.726, 8.371], [3.484, 7.27, 12.428], [4.656, 7.613, 8.481], [1.942, 7.285, 8.997], [1.654, 9.414, 14.209], [8.076, 3.738, 9.511], [2.177, 0.62, 5.695], [10.296, 10.442, 8.978], [8.354, 8.831, 11.305], [2.103, 1.038, 11.922], [7.144, 0.7, 11.438], [8.821, 9.131, 5.618], [3.919, 3.954, 6.048], [5.776, 3.847, 8.096], [0.394, 7.495, 5.95], [2.238, 0.575, 7.304], [6.264, 9.827, 5.436], [7.815, 5.682, 16.089], [7.304, 8.705, 6.064], [3.22, 1.912, 11.173], [0.617, 6.346, 9.302], [9.933, 1.408, 11.723], [8.687, 0.045, 9.366], [3.609, 5.571, 9.951], [3.57, 7.981, 10.952], [5.934, 0.779, 12.519], [7.601, 5.665, 6.146], [6.919, 4.729, 8.9], [7.609, 9.995, 10.449], [2.508, 5.958, 12.288], [7.612, 5.646, 7.768], [2.949, 3.49, 11.441], [9.173, 5.46, 5.699], [6.276, 5.629, 10.064], [2.057, 3.175, 7.687], [10.387, 9.056, 6.106], [0.582, 9.961, 10.347], [5.102, 0.3, 6.092], [2.506, 4.956, 10.989], [5.566, 8.991, 8.442], [1.086, 5.057, 10.203], [0.625, 0.366, 11.756], [9.251, 7.504, 11.503], [7.103, 7.134, 5.609], [0.96, 10.002, 18.727], [1.957, 2.213, 5.273], [5.007, 4.605, 15.523], [1.336, 4.87, 5.789], [6.153, 9.473, 9.876], [2.663, 0.132, 14.654], [4.68, 1.581, 11.812], [9.91, 7.116, 10.056], [2.971, 1.636, 9.586], [8.155, 7.24, 15.897], [4.992, 8.319, 18.195], [8.356, 10.069, 16.101], [8.503, 4.685, 19.875], [1.312, 7.266, 22.232], [8.211, 4.975, 14.636], [1.9, 3.413, 16.441], [8.312, 5.9, 23.708], [10.062, 4.601, 23.337], [4.814, 2.017, 22.235], [4.814, 5.898, 23.704], [8.196, 8.584, 17.403], [8.223, 1.744, 20.135], [9.948, 6.074, 19.57], [6.793, 5.891, 19.678], [6.56, 9.85, 23.334], [6.565, 4.604, 23.335], [1.416, 1.598, 20.138], [6.674, 0.356, 19.57], [6.56, 8.377, 21.942], [9.993, 7.609, 18.039], [1.311, 2.015, 22.236], [1.25, 7.133, 20.111], [1.311, 8.706, 23.757], [8.31, 0.648, 23.712], [9.914, 5.704, 13.589], [9.996, 0.651, 19.61], [10.06, 9.852, 23.335], [3.063, 3.127, 21.951], [10.062, 3.127, 21.949], [8.309, 8.707, 23.754], [4.815, 3.457, 23.762], [6.208, 4.213, 18.805], [4.897, 9.768, 19.751], [3.366, 4.078, 18.983], [7.693, 2.721, 15.721], [4.808, 0.648, 23.707], [10.062, 8.377, 21.945], [3.062, 8.378, 21.945], [10.022, 2.102, 18.207], [8.311, 7.265, 22.23], [2.762, 5.886, 19.574], [4.71, 6.734, 19.817], [4.811, 7.266, 22.23], [3.063, 4.601, 23.337], [2.989, 8.711, 18.642], [1.313, 5.896, 23.705], [8.498, 9.86, 19.176], [4.846, 2.886, 18.466], [4.678, 3.227, 16.383], [8.655, 5.077, 17.341], [1.293, 8.316, 17.558], [3.158, 1.396, 18.018], [8.313, 3.458, 23.762], [8.33, 7.179, 20.196], [10.059, 5.848, 21.75], [6.736, 7.248, 18.193], [8.312, 2.015, 22.237], [4.889, 1.75, 20.096], [1.311, 3.455, 23.765], [3.054, 0.599, 21.751], [4.985, 0.515, 15.815], [3.062, 5.85, 21.751], [10.058, 0.599, 21.752], [2.969, 0.097, 19.596], [4.812, 8.706, 23.758], [6.559, 0.6, 21.751], [6.91, 0.885, 16.065], [6.678, 1.731, 17.986], [1.309, 0.647, 23.709], [6.564, 5.849, 21.747], [6.565, 3.128, 21.948], [3.06, 9.853, 23.335], [10.272, 4.234, 12.499], [2.045, 5.179, 16.086], [0.942, 4.719, 19.394], [8.25, 3.26, 18.346], [1.139, 8.81, 15.638], [3.236, 1.663, 15.889], [7.203, 3.305, 14.105], [6.414, 9.725, 17.736], [0.733, 5.7, 15.138], [4.404, 8.148, 16.36], [7.423, 3.68, 12.405], [9.088, 3.172, 11.155], [4.558, 9.236, 14.699], [3.611, 5.384, 15.334], [2.808, 8.34, 13.546], [6.367, 5.589, 12.065], [1.447, 2.956, 18.479], [2.168, 6.313, 17.518], [5.501, 9.831, 13.048], [6.189, 5.423, 16.248], [0.594, 9.92, 13.114]]}, "structure_after_r2SCAN": {"cell_angstrom": [10.5, 10.5, 29.0], "elements": "O O O O O O O O O O Si O O Si O Si O Si Si Si O O Si O Si Si O O O O O O O O O Si Si Si Si O O O O Si Si Si Si O O O O O O Si O Si Si Si O Si Si O O O Si O O O O O O O Hf O O Hf O O O Hf Hf O Hf O Hf Hf Hf Hf O Hf O O Hf O O O Hf Hf Hf O O O O O O O O O O O O Hf Hf O Hf Hf O O O Hf O O Hf O O O O O Hf O O O O O O Hf O O Hf O O O O Hf O Ge O In O In Ge O O O O In In O O In In O O O O", "tags": "000000101001100110010111001110000001011111110011010100101011101010111111111211222211112211212122112222211112221211221211111121212122122122112222111111111111111111111", "positions_angstrom": [[5.554, 1.892, 6.212], [6.562, 4.452, 5.703], [10.26, 9.547, 7.649], [0.335, 1.472, 8.768], [4.855, 10.169, 7.576], [3.696, 0.195, 5.235], [8.223, 6.448, 12.083], [0.95, 10.071, 5.322], [5.464, 4.214, 13.839], [6.982, 8.707, 7.677], [5.445, 3.518, 6.506], [10.399, 7.404, 12.503], [4.892, 6.937, 12.933], [2.313, 3.588, 6.139], [0.058, 5.784, 7.914], [3.454, 7.145, 9.492], [6.533, 1.617, 13.746], [0.138, 5.9, 6.3], [1.889, 1.726, 8.371], [3.417, 7.274, 12.374], [4.656, 7.613, 8.481], [1.917, 7.324, 8.949], [1.486, 9.371, 14.086], [8.074, 3.741, 9.475], [2.177, 0.62, 5.695], [10.296, 10.442, 8.978], [8.35, 8.937, 11.307], [2.079, 1.012, 11.911], [7.113, 0.802, 11.339], [8.821, 9.131, 5.618], [3.919, 3.954, 6.048], [5.776, 3.847, 8.096], [0.394, 7.495, 5.95], [2.238, 0.575, 7.304], [6.264, 9.827, 5.436], [7.564, 5.84, 15.88], [7.304, 8.705, 6.064], [3.155, 1.928, 11.146], [0.579, 6.42, 9.271], [9.924, 1.438, 11.648], [8.685, 0.079, 9.333], [3.541, 5.566, 9.909], [3.522, 7.975, 10.905], [5.891, 0.849, 12.401], [7.601, 5.665, 6.146], [6.919, 4.729, 8.9], [7.596, 10.056, 10.406], [2.494, 5.937, 12.271], [7.612, 5.646, 7.768], [2.796, 3.486, 11.406], [9.173, 5.46, 5.699], [6.232, 5.641, 10.03], [2.057, 3.175, 7.687], [10.387, 9.056, 6.106], [0.582, 9.941, 10.324], [5.102, 0.3, 6.092], [2.432, 4.973, 10.954], [5.566, 8.991, 8.442], [1.0, 5.154, 10.222], [0.588, 0.375, 11.7], [9.214, 7.583, 11.41], [7.103, 7.134, 5.609], [0.657, 10.075, 18.488], [1.957, 2.213, 5.273], [4.802, 4.692, 15.245], [1.336, 4.87, 5.789], [6.148, 9.489, 9.869], [2.471, 0.085, 14.562], [4.632, 1.672, 11.762], [9.85, 7.229, 9.95], [2.968, 1.617, 9.573], [7.857, 7.391, 15.626], [4.71, 8.404, 17.946], [8.191, 10.177, 15.964], [8.166, 4.709, 19.621], [0.992, 7.337, 21.935], [8.038, 5.058, 14.497], [1.697, 3.494, 16.161], [7.992, 5.972, 23.411], [9.742, 4.672, 23.04], [4.494, 2.088, 21.938], [4.494, 5.969, 23.407], [7.934, 8.661, 17.198], [7.922, 1.827, 19.853], [9.613, 6.095, 19.25], [6.475, 5.95, 19.389], [6.24, 9.921, 23.037], [6.245, 4.676, 23.038], [1.107, 1.7, 19.844], [6.385, 0.43, 19.303], [6.24, 8.448, 21.645], [9.7, 7.669, 17.792], [0.991, 2.086, 21.94], [0.941, 7.189, 19.796], [0.991, 8.777, 23.46], [7.99, 0.719, 23.415], [9.778, 5.739, 13.451], [9.694, 0.744, 19.32], [9.74, 9.923, 23.038], [2.743, 3.198, 21.654], [9.742, 3.198, 21.652], [7.989, 8.778, 23.457], [4.495, 3.529, 23.465], [5.886, 4.303, 18.48], [4.617, 9.857, 19.498], [3.07, 4.127, 18.719], [7.495, 2.832, 15.648], [4.488, 0.719, 23.41], [9.742, 8.448, 21.648], [2.742, 8.45, 21.648], [9.713, 2.193, 17.911], [7.991, 7.336, 21.933], [2.469, 5.923, 19.314], [4.406, 6.811, 19.556], [4.491, 7.337, 21.934], [2.743, 4.672, 23.04], [2.722, 8.824, 18.394], [0.993, 5.968, 23.408], [8.198, 9.926, 18.971], [4.548, 2.948, 18.171], [4.453, 3.314, 16.09], [8.381, 5.288, 17.181], [1.021, 8.354, 17.386], [2.882, 1.46, 17.718], [7.993, 3.529, 23.465], [8.022, 7.226, 19.902], [9.739, 5.92, 21.453], [6.44, 7.332, 17.936], [7.992, 2.086, 21.94], [4.553, 1.83, 19.813], [0.991, 3.526, 23.468], [2.734, 0.671, 21.454], [4.788, 0.616, 15.55], [2.742, 5.921, 21.454], [9.738, 0.67, 21.455], [2.692, 0.193, 19.315], [4.492, 8.777, 23.461], [6.239, 0.671, 21.454], [6.707, 0.945, 15.856], [6.375, 1.806, 17.746], [0.989, 0.718, 23.412], [6.244, 5.921, 21.45], [6.245, 3.199, 21.651], [2.74, 9.924, 23.038], [10.234, 4.222, 12.479], [1.874, 5.262, 15.859], [0.638, 4.775, 19.088], [7.946, 3.356, 18.004], [0.901, 8.76, 15.469], [3.02, 1.742, 15.593], [7.096, 3.389, 13.985], [6.138, 9.814, 17.467], [0.499, 5.807, 15.036], [4.173, 8.193, 16.12], [7.408, 3.73, 12.307], [9.079, 3.182, 11.093], [4.416, 9.296, 14.484], [3.404, 5.463, 15.046], [2.672, 8.345, 13.429], [6.297, 5.656, 12.016], [1.149, 3.017, 18.161], [2.002, 6.388, 17.287], [5.474, 9.893, 12.906], [5.955, 5.52, 15.998], [0.436, 9.916, 13.016]]}, "run_times": ["melt and quench of 2 cells with the learned potential PET-MAD, 64 runs (165 atoms): 2,403 to 6,592 s each on 4 vCPUs (AMD EPYC, Intel Xeon).", "r²SCAN relaxation, 128 runs (165 atoms): 144 to 1,420 s each on 16 vCPUs (AMD EPYC, Intel Xeon).", "HSE06 single point, 4 runs (165 atoms): 436 to 690 s each on 16 vCPUs (AMD EPYC, Intel Xeon)."]}